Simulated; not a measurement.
{"material": "amorphous Hf₆₉Al₃₁ oxide", "family": "amorphous high-κ oxides", "design": {"base": "Hf", "second": "Al", "second_percent": 31, "third": null, "third_percent": 0, "fourth": null, "fourth_percent": 0, "nitrogen": 0}, "nominal_atomic_percent": {"Al": 10.9, "Hf": 24.25, "O": 64.85}, "method": "One cell of this glass, which learned potentials quenched from the melt and DFT then relaxed. One cell's values scatter about the glass's. Springs kept the hot anions from pairing. So fast a quench leaves more disorder than a real glass has, and the composition may really crystallise or unmix. VASP then calculated the cells in r²SCAN+rVV10 at one k-point, without spin. A cell counts as relaxed if no force is over 0.15 eV/Å. A learned potential proposes how the ions follow a strain or a field, and directions in which it slides are pinned. That can leave one cell's modulus a fifth too high. The moduli are Voigt's averages, an upper bound. Neighbours are counted within 1.32 times the cation's usual distance to its three nearest anions, and their means are over the cations. The mean bond length averages each kind of bond's median. The formation energy is from the elements' crystals and molecules, whose runs had their own cutoff and k-meshes, with no correction. The electrons' responses are plain r²SCAN's. The spectrum is of independent electrons on a finer mesh, with the empty bands raised by HSE06's shift. Tauc's line is fitted where α is 30,000 to 200,000 per cm, and no gap is given where it ends well below the cells' lowest transitions. The index is at 633 nm, from ε∞ in a finite field, with that spectrum's dispersion.", "check_against_measurements": {"summary": "Against measurements on dense films and bulk glasses of oxides and oxynitrides, this method's mean error, and its root-mean-square error in a change, were: density 1% low and 5% (45 cases); Young's modulus 18% low and 21% (29 cases); index 1% high and 3% (34 cases); dielectric constant κ 3% low and 37% (76 cases); Tauc gap 13% low and 23% (31 cases, and 1 with no value). Over amorphous materials of all sorts, they were 1% high and 2% for 50 bond lengths, and 1% high and 13% for 53 coordination numbers. No formation energy or thermal conductivity was compared.", "properties": {"density": {"bar": "met", "least_change_taken_as_resolved": "12%"}, "Young's modulus": {"bar": "missed, with an error in a change of 21% (23% among films), against a bar of 11% and 64% for predicting no change", "least_change_taken_as_resolved": "26%"}, "refractive index": {"bar": "missed, with an error in a change of 4.1% among films, against a bar of 3.5% and 19% for predicting no change", "least_change_taken_as_resolved": "7%"}, "dielectric constant κ": {"bar": "missed, with an error in a change of 37% (45% among films), against a bar of 15% and 90% for predicting no change", "least_change_taken_as_resolved": "57%"}, "Tauc gap": {"bar": "missed, with an error in a change of 23%, against a bar of 9% and 39% for predicting no change", "least_change_taken_as_resolved": "26%"}, "mean bond length": {"bar": "missed, with an error in a change of 2.7% among films, against a bar of 2% and 22% for predicting no change", "least_change_taken_as_resolved": "4%"}, "mean coordination number": {"bar": "missed, with an error in a change of 13% (15% among films), against a bar of 10% and 69% for predicting no change", "least_change_taken_as_resolved": "17%"}}}, "atoms_in_the_cell": {"Al": 12, "Hf": 24, "O": 66}, "density_g_per_cm3": 7.764, "youngs_modulus_gpa": 129.844, "mean_coordination": 5.722, "mean_bond_length_angstrom": 2.021, "formation_energy_ev_per_atom": -3.564, "static_dielectric_constant": 14.432, "refractive_index": 1.973, "tauc_gap_ev": 5.672, "bulk_modulus_gpa": 122.541, "shear_modulus_gpa": 49.057, "electronic_dielectric_constant": 3.795, "hse06_gap_between_levels_at_gamma_ev": 5.647, "failures": [], "structure_from_the_learned_potential": {"cubic_cell_side_angstrom": 10.687, "positions_angstrom": {"Al": [[9.391, 3.9, 10.48], [3.387, 4.191, 1.534], [10.636, 6.388, 8.822], [6.906, 1.743, 10.374], [3.396, 6.758, 4.439], [9.514, 7.942, 0.617], [4.738, 0.557, 5.885], [8.018, 10.2, 9.291], [6.356, 4.34, 10.025], [2.196, 0.424, 8.49], [3.004, 3.492, 9.157], [8.86, 0.79, 3.358]], "Hf": [[0.859, 0.497, 5.209], [5.568, 7.946, 6.245], [6.626, 8.921, 3.362], [10.446, 0.827, 0.334], [2.685, 5.402, 7.104], [1.635, 8.9, 10.511], [3.232, 9.851, 3.396], [4.932, 9.621, 9.014], [7.041, 7.125, 9.723], [5.988, 1.447, 3.073], [5.775, 3.05, 7.254], [0.285, 3.275, 7.894], [8.392, 1.291, 6.261], [8.619, 8.423, 6.641], [1.213, 6.401, 1.787], [2.437, 8.431, 6.863], [4.521, 7.136, 1.29], [10.64, 6.093, 4.984], [8.2, 5.153, 7.065], [8.431, 5.669, 2.338], [0.733, 3.187, 2.415], [5.704, 4.818, 4.11], [3.443, 1.22, 0.752], [2.972, 2.916, 4.861]], "O": [[1.705, 4.682, 8.789], [6.508, 8.447, 8.114], [9.543, 0.126, 4.846], [2.746, 7.214, 0.411], [5.042, 2.885, 4.094], [3.717, 3.244, 0.078], [5.392, 8.258, 10.436], [4.019, 7.065, 7.233], [9.769, 4.808, 8.99], [1.949, 6.722, 5.543], [1.795, 3.757, 6.326], [4.143, 2.171, 6.484], [9.081, 7.091, 8.15], [3.038, 0.725, 4.941], [8.289, 8.746, 10.225], [8.107, 3.058, 7.263], [9.877, 4.319, 1.456], [5.8, 1.643, 1.071], [0.984, 2.281, 4.254], [9.916, 1.576, 2.212], [10.223, 4.961, 6.581], [6.462, 4.467, 5.969], [1.312, 7.04, 7.877], [0.921, 10.617, 9.582], [2.803, 3.185, 2.817], [4.852, 8.767, 2.45], [10.069, 7.157, 2.2], [3.74, 0.58, 9.519], [8.514, 0.822, 10.384], [3.582, 8.544, 5.066], [4.554, 9.794, 6.976], [4.03, 0.845, 2.563], [2.701, 9.928, 1.151], [10.398, 1.735, 6.725], [3.692, 4.967, 5.039], [2.853, 9.061, 8.842], [2.704, 7.27, 2.887], [1.303, 9.865, 3.821], [1.648, 10.329, 6.936], [7.199, 7.318, 2.43], [0.275, 7.204, 10.415], [7.144, 9.037, 5.314], [4.444, 5.334, 2.305], [7.315, 6.824, 6.344], [5.713, 5.799, 0.08], [2.015, 2.179, 8.474], [7.002, 4.36, 2.725], [5.908, 2.8, 9.243], [0.859, 5.146, 3.426], [7.555, 10.52, 2.609], [7.714, 3.431, 0.027], [5.382, 10.578, 4.314], [10.159, 7.948, 5.588], [1.503, 1.791, 1.03], [6.396, 0.199, 9.431], [7.741, 1.828, 4.279], [5.291, 6.862, 4.487], [6.967, 5.312, 8.658], [4.15, 4.279, 8.038], [6.366, 1.171, 6.602], [10.524, 9.479, 0.83], [10.358, 2.553, 9.81], [8.625, 10.28, 7.608], [1.76, 4.662, 1.059], [8.454, 6.382, 0.297], [8.855, 5.626, 4.304]]}}, "structure_relaxed_by_dft": {"cubic_cell_side_angstrom": 10.66, "positions_angstrom": {"Al": [[9.371, 3.884, 10.452], [3.388, 4.183, 1.521], [10.596, 6.372, 8.806], [6.888, 1.731, 10.356], [3.382, 6.739, 4.417], [9.48, 7.922, 0.64], [4.718, 0.56, 5.873], [7.992, 10.173, 9.28], [6.337, 4.317, 9.989], [2.195, 0.413, 8.47], [3.001, 3.472, 9.129], [8.834, 0.785, 3.346]], "Hf": [[0.854, 0.504, 5.197], [5.545, 7.935, 6.221], [6.603, 8.895, 3.351], [10.43, 0.822, 0.335], [2.685, 5.407, 7.109], [1.63, 8.865, 10.481], [3.215, 9.814, 3.38], [4.919, 9.589, 8.985], [7.042, 7.094, 9.672], [5.963, 1.443, 3.069], [5.766, 3.047, 7.233], [0.287, 3.271, 7.868], [8.367, 1.284, 6.239], [8.581, 8.417, 6.636], [1.205, 6.375, 1.759], [2.415, 8.418, 6.833], [4.529, 7.122, 1.27], [10.618, 6.083, 4.964], [8.177, 5.141, 7.0], [8.411, 5.634, 2.339], [0.74, 3.173, 2.409], [5.686, 4.811, 4.086], [3.451, 1.22, 0.755], [2.966, 2.919, 4.853]], "O": [[1.707, 4.672, 8.777], [6.51, 8.442, 8.085], [9.515, 0.117, 4.831], [2.744, 7.181, 0.392], [5.028, 2.881, 4.094], [3.719, 3.239, 0.071], [5.393, 8.233, 10.401], [4.013, 7.06, 7.226], [9.751, 4.792, 8.971], [1.944, 6.707, 5.535], [1.794, 3.765, 6.315], [4.127, 2.172, 6.473], [9.034, 7.074, 8.147], [3.02, 0.723, 4.937], [8.267, 8.72, 10.207], [8.078, 3.054, 7.23], [9.86, 4.315, 1.453], [5.765, 1.642, 1.068], [0.99, 2.29, 4.249], [9.896, 1.582, 2.212], [10.207, 4.961, 6.568], [6.438, 4.461, 5.936], [1.295, 7.035, 7.868], [0.915, 10.579, 9.552], [2.811, 3.175, 2.803], [4.839, 8.755, 2.429], [10.033, 7.134, 2.224], [3.737, 0.581, 9.494], [8.494, 0.823, 10.366], [3.574, 8.516, 5.05], [4.531, 9.771, 6.955], [4.012, 0.845, 2.573], [2.701, 9.898, 1.145], [10.374, 1.731, 6.695], [3.684, 4.969, 5.021], [2.844, 9.05, 8.814], [2.689, 7.255, 2.871], [1.286, 9.826, 3.813], [1.627, 10.302, 6.919], [7.157, 7.274, 2.422], [0.266, 7.171, 10.409], [7.137, 9.031, 5.297], [4.434, 5.328, 2.301], [7.285, 6.819, 6.323], [5.694, 5.775, 0.062], [2.011, 2.168, 8.447], [6.983, 4.32, 2.704], [5.899, 2.773, 9.213], [0.865, 5.126, 3.416], [7.532, 10.495, 2.592], [7.697, 3.417, 0.026], [5.362, 10.541, 4.309], [10.132, 7.929, 5.596], [1.506, 1.784, 1.021], [6.373, 0.194, 9.424], [7.721, 1.824, 4.272], [5.281, 6.86, 4.462], [6.957, 5.277, 8.617], [4.153, 4.272, 8.021], [6.347, 1.161, 6.582], [10.499, 9.447, 0.836], [10.337, 2.54, 9.787], [8.607, 10.263, 7.604], [1.756, 4.636, 1.048], [8.432, 6.36, 0.309], [8.812, 5.594, 4.328]]}}, "run_times": ["melt and quench on the learned potential PET-MAD-S 1.6 (with VASP's single points, to correct its pressure), 6 runs (97 to 102 atoms): 4,498 to 11,721 s each on 4 vCPUs (AMD EPYC).", "r²SCAN+rVV10 relaxation in VASP, 6 runs (97 to 102 atoms): 195 to 548 s each on 16 vCPUs (AMD EPYC).", "r²SCAN response to a field in VASP, 4 runs (97 to 102 atoms): 680 to 2,172 s each on 16 vCPUs (AMD EPYC, Intel Xeon).", "r²SCAN+rVV10 force constants in VASP, 4 runs (97 to 102 atoms): 450 to 761 s each on 16 vCPUs (AMD EPYC, Intel Xeon).", "r²SCAN+rVV10 elastic constants in VASP, 6 runs (97 to 102 atoms): 684 to 2,254 s each on 16 vCPUs (AMD EPYC, Intel Xeon).", "HSE06 levels in VASP, 4 runs (97 to 102 atoms): 152 to 263 s each on 16 vCPUs (AMD EPYC, Intel Xeon).", "r²SCAN optical spectrum in VASP, 4 runs (97 to 102 atoms): 457 to 1,112 s each on 16 vCPUs (AMD EPYC)."]}